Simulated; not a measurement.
{"formula": "Ba2CeUS6", "space_group": "P2_1/c", "property": "refractive index and optical absorption", "method": {"name": "r²SCAN+rVV10 by independent particles, moved to HSE06's gap, without excitons, local fields, phonons or spin–orbit coupling", "program": "dft"}, "notes": ["Coordinates of k are in the reciprocal axes of the conventional cell.", "The remaining notes are on the crystal's structure and ground state.", "r²SCAN leaves the 4f electron of trivalent Ce at the Fermi level, which can make an insulator a metal. A partly filled 4f shell has several states in r²SCAN, and a calculation can end in one that is up to 0.1 eV per atom above the lowest.", "A partly filled 5f shell has several states in r²SCAN, and a calculation can end in one that is up to 0.1 eV per atom above the lowest, with another gap and another ranking of the magnetic orders.", "The ground state's moments on uranium are the spins alone, without the orbital moments that spin–orbit coupling brings. The real moments on uranium, and their order, may be quite different, or they may vanish.", "r²SCAN puts the filled 5f levels of uranium too high and the empty ones too low, so the real gap may be much wider than r²SCAN's.", "r²SCAN+rVV10 can choose the wrong magnetic order, or give one to a crystal that really has none."], "caution": "Some of these results are doubtful; see the notes after them.", "values": {"refractive_index_at_589_nm": null, "onset_of_direct_absorption_at_1_per_μm_eV": null}, "structure": {"cell": {"a": 7.224, "b": 7.544, "c": 12.651, "beta": 124.68}, "sites": [["Ba", "4e", 0.2685, 0.0656, 0.7499], ["Ce", "2a", 0, 0, 0], ["U", "2d", 0.5, 0, 0.5], ["S", "4e", 0.1648, 0.0249, 0.2591], ["S", "4e", 0.2548, 0.6915, 0.0479], ["S", "4e", 0.3623, 0.2094, 0.0507]], "relaxed_in": "r²SCAN+rVV10", "starting_structure": "a calculated one from the Alexandria database"}, "ground_state": {"method": "r²SCAN+rVV10", "program": "dft", "energy_above_hull_meV_per_atom": 0, "magnetic_order": "antiferromagnetic", "kind_of_order_is_decided_in_this_method": false}, "notes_on_the_results": {"notes": ["The unshifted direct gap is under 0.15 eV. The dipoles grow as one over that gap, and a shift doesn't shrink them, so the absorption near the edge can be far too high. So none of the figures in these notes is given as a value.", "Optical spectrum by independent particles, in the DFT code with r²SCAN+rVV10, without excitons, local fields, phonons or spin–orbit coupling. Every transition is moved up by 2.21 eV, which makes the least direct gap 2.27 eV, as in HSE06. That is also its band gap.", "The transition across r²SCAN+rVV10's least direct gap, at the zone-boundary point k = (0, 0.5, 0.5), is weak: its Kane energy 2|p|²/m is 0.01 eV, as a mean over polarisations. No transition at that point up to 3.0 eV higher has a mean Kane energy of 1 eV. But absorption is strong just above that gap, from transitions at other k-points, so this one doesn't describe the edge, which is given no Kane energy.", "Averaged over polarisations, absorption reaches 1 per μm (10⁴ cm⁻¹) at 2.27 eV, which is at the band gap of 2.27 eV, and 10 per μm at 2.27 eV. At 589 nm (2.10 eV) there is none.", "Some polarisation reaches 1 per μm at 2.27 eV, and at 2.39 eV all of them do, a spread of 0.12 eV. The first polarisation lies along a and the last perpendicular to the ab plane, 89° apart.", "Up to 9 eV, the mean ε₂, smoothed by 0.1 eV, has peaks of 4.4 at 2.4 eV, 4.8 at 5.2 eV and 7.1 at 7.1 eV.", "With the ions held, the mean permittivity is 5.35 in the static limit, for a long-wave index of 2.31 and a birefringence of 0.119. At 589 nm the mean refractive index is 2.67 (2.35 perpendicular to the ab plane, 2.73 along b and 2.90 along a), with a birefringence of 0.553. The mean index doesn't rise from 656 nm to 486, where it is 2.51 and 1.65, so it has no Abbe number.", "Sunlight (AM1.5G) offers 9.4 mA/cm² above the band gap of 2.27 eV, of which a film 500 nm thick on a mirror, with no reflection at its front, absorbs 7.4. With only the radiative loss of a perfect absorber with that gap, the film's efficiency would be 13.4%.", "The shift exceeds the gap that it corrects, so the strength of the absorption near the edge is uncertain. In a magnet one shift for all transitions is crude, and those within an ion's own shell, which colour many such crystals, are missing. With uranium, spin–orbit coupling could lower the edge by anything from almost nothing to about 1.2 eV, and no value from this spectrum is corrected for that. If p, d or f levels of uranium form a band edge, spin–orbit coupling mixes them, which can brighten a weak or forbidden transition, though not one that parity forbids, and can shrink the spread between polarisations. r²SCAN+rVV10 misplaces the f levels of Ce and uranium, so the transitions from or to them are unreliable.", "The remaining notes are on the crystal's structure and ground state.", "The magnetic order is undecided, since the lowest states are too close to rank with confidence."], "on_the_method": {"known_error": "Our tests don't cover a spectrum that fails its checks."}}, "run_times": {"this_property": ["HSE06 single point with band energies, with its SCF unconverged, 2 runs (20 atoms, 18 k-points, bands at 7 k-points, spin-polarised): 1.7 to 3.6 min each on 32 vCPUs (Intel Xeon).", "PBEsol+U single point, with its SCF unconverged (20 atoms, 4 k-points, spin-polarised): 2.8 min on 4 vCPUs (Intel Xeon).", "PBEsol+U single point, 2 runs (20 atoms, 4 k-points, spin-polarised): 62 s to 4.6 min each on 4 vCPUs (Intel Xeon).", "PBEsol+U search for the lowest filling of the orbitals (20 atoms, 4 k-points, spin-polarised, light settings): 11 min on 4 vCPUs (Intel Xeon).", "HSE06 single point with band energies (20 atoms, 18 k-points, bands at 7 k-points, spin-polarised): 29 min on 32 vCPUs (Intel Xeon).", "r²SCAN+rVV10 single point with independent-particle optics, with its SCF unconverged, 2 runs (20 atoms, 168 k-points, 169 empty bands, spin-polarised): 10 to 52 min each on 16 vCPUs.", "r²SCAN+rVV10 single point with independent-particle optics (20 atoms, 168 k-points, 169 empty bands, k·p interpolation between the k-points, spin-polarised): 2.0 h on 32 vCPUs (Intel Xeon).", "r²SCAN+rVV10 single point with independent-particle optics (20 atoms, 168 k-points, 1 k-point for the optics, 94 empty bands, spin-polarised): 18 min on 16 vCPUs (Intel Xeon).", "Together these used 106 vCPU-hours."]}}